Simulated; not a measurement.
{"formula": "Ag2FeSnSe4", "space_group": "Pmn2_1", "property": "refractive index and optical absorption", "method": {"name": "r²SCAN+rVV10 by independent particles, moved to HSE06's gap, without excitons, local fields, phonons or spin–orbit coupling", "program": "dft", "known_error": "We have no test on magnets, and in our tests on 54 other crystals with direct gaps over 1.2 eV, it missed the refractive index measured below the gap by 3% on average."}, "notes": ["Spin–orbit coupling, which is left out, may change the gap and this spectrum.", "HSE06 can open a false gap in a magnetic chalcogenide, pnictide or intermetallic compound of V, Cr, Fe, Co or Ni that is really a metal, or make a real gap far too wide: in one of our tests three times the measured one.", "The onsets share the error of HSE06's gap. In our tests on 44 magnetic insulators of 3d metals, HSE06 missed the measured gap, mostly an edge of absorption, by 0.7 eV on average, and was usually too wide.", "The remaining notes are on the crystal's structure and ground state.", "r²SCAN+rVV10 can choose the wrong magnetic order, or give one to a crystal that really has none."], "caution": "Some of these results are doubtful; see the notes after them.", "values": {"refractive_index_at_long_wavelengths": 3.04, "electronic_permittivity": 9.24, "refractive_index_at_589_nm": 3.02, "refractive_index_at_589_nm_by_polarisation": {"along a": 2.72, "along b": 3.34, "along c": 2.99}, "birefringence_at_long_wavelengths": 0.148, "birefringence_at_589_nm": 0.628, "abbe_number": null, "onset_of_direct_absorption_at_1_per_μm_eV": 1.02, "onset_above_band_gap_eV": 0.06, "onset_of_direct_absorption_at_10_per_μm_eV": 1.39, "direct_absorption_at_589_nm_per_μm": 15, "efficiency_of_an_ideal_solar_cell_0.5_μm_thick_by_direct_absorption_percent": 28.8}, "structure": {"cell": {"a": 8.157, "b": 7.322, "c": 6.925}, "sites": [["Ag", "4b", 0.2475, 0.1789, 0], ["Fe", "2a", 0, 0.3353, 0.4763], ["Sn", "2a", 0, 0.6601, 0.9833], ["Se", "2a", 0, 0.3426, 0.8276], ["Se", "2a", 0, 0.6421, 0.3548], ["Se", "4b", 0.2411, 0.1638, 0.3758]], "relaxed_in": "r²SCAN+rVV10", "starting_structure": "a calculated one from the Materials Cloud three-dimensional crystals database, as copied in the data set Massive Atomic Diversity"}, "ground_state": {"method": "r²SCAN+rVV10", "program": "dft", "energy_above_hull_meV_per_atom": 46, "magnetic_order": "antiferromagnetic"}, "notes_on_the_results": {"notes": ["Every transition is moved up by 0.55 eV, which makes the least direct gap 0.95 eV, as in HSE06. That is also its band gap.", "The transition across r²SCAN+rVV10's least direct gap is weak: its Kane energy 2|p|²/m is 0.88 eV, as a mean over polarisations (2.6 along a, 0.00 along b and 0.00 along c). That is summed over the 2 transitions within about 0.03 eV of the lowest. The first transition at that point whose mean Kane energy is 1 eV or more lies 0.61 eV higher.", "Some polarisation reaches 1 per μm at 0.98 eV, and at 1.26 eV all of them do, a spread of 0.28 eV. By axis, it is first reached at 0.98 eV along a, 1.26 eV along b and 1.14 eV along c.", "Up to 8 eV, the mean ε₂, smoothed, has peaks of 7.8 at 1.6 eV, 5.6 at 2.4 eV and 6.9 at 6.1 eV.", "Light of 589 nm lies above the direct gap, so the index there is the real part of a complex one, which we haven't tested and which can change fast with the wavelength. The mean index doesn't rise from 656 nm to 486, where it is 2.89 and 2.81, so it has no Abbe number.", "Sunlight (AM1.5G) offers 50.7 mA/cm² above the band gap of 0.95 eV, of which a film 500 nm thick on a mirror, with no reflection at its front, absorbs 47.1. With only the radiative loss of a perfect absorber with that gap, a film's efficiency would be 28.8%. That is as uncertain as the absorption near the edge.", "The shift exceeds the gap that it corrects, so the strength of the absorption near the edge is uncertain. Where that absorption is strong, the index is uncertain too, even at long wavelengths. In a magnet one shift for all transitions is crude, and those within an ion's own shell, which colour many such crystals, are missing.", "The remaining notes are on the crystal's structure and ground state.", "Calculated moments can open a gap as narrow as this crystal's in one that is really a metal, as r²SCAN's do in TaSe₂, though a real gap may also be wider."]}, "run_times": {"this_property": ["HSE06 single point with band energies, 2 runs (32 atoms, 8 k-points, spin-polarised): 2.4 min (bands at 2 k-points) and 6.4 min (bands at 4 k-points) on 32 vCPUs (AMD EPYC).", "PBEsol+U single point, 2 runs (32 atoms, 4 k-points, spin-polarised): 19 to 40 s each on 4 vCPUs.", "PBEsol+U search for the lowest filling of the orbitals (32 atoms, 4 k-points, spin-polarised, light settings): 64 s on 16 vCPUs (AMD EPYC).", "HSE06 single point with band energies (32 atoms, 8 k-points, bands at 2 k-points, spin-polarised): 12 min on 32 vCPUs (AMD EPYC).", "r²SCAN+rVV10 single point with independent-particle optics, 2 runs (32 atoms, 48 k-points, spin-polarised): 4.8 min (1 k-point for the optics, 60 empty bands) and 92 min (169 empty bands) on 16 vCPUs (AMD EPYC).", "Together these used 37 vCPU-hours."]}}